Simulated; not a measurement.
{"fragment": "CH3CH(CH3)NCHCH", "formula": "C5H9N", "face": "NiAl(100)", "about": "Part of a network of reactions for the thermal atomic layer deposition of NiAl on itself. The slab was cut from the crystal at rev-vdW-DF2's lattice (a = 2.881 Å), and is 8.6 Å thick, with its lowest 57% of atoms held and Al outermost. In rev-vdW-DF2 its surface energy is 26% above that of the lowest face that was tried, (110), at chemical potentials midway between those of the film's equilibria with its two neighbouring solids. In rev-vdW-DF2's tests of this slab with Cl, CO and an adatom, a finer k-mesh than the energies' moved an energy of adsorption by up to 0.02 eV (1.4%), a wider cell (where the site was the same) by 0.007 eV (0.4%), and more held layers by 0.03 eV (1.9%), where the percentages are of those energies' mean size.", "method": "Plane-wave PAW DFT. rev-vdW-DF2 made the structures and vibrations, from starts that learned potentials proposed, and r²SCAN+rVV10, optB88-vdW and RPBE are single points on those structures. optB88-vdW is close kin to rev-vdW-DF2, so their agreement shows little, and RPBE has no dispersion, so it binds large fragments too weakly. A star marks what is adsorbed. Each fragment is alone in its cell on a clean face, where a film that grows is crowded and rough. Energies are electronic, with no zero-point energy unless they say so. The slab is Al48Ni36, with its lowest 48 atoms held, in a cell of 1.00 nm² by 27.5 Å, with a dipole correction. Its k-mesh is 2×2 shifted for structures and 3×3 shifted for energies, which are extrapolated from a Gaussian smearing of 0.2 eV. Each energy had a search for lower electronic states. rev-vdW-DF2's also tested for a magnet, and the other methods have spin only where it found one. Free molecules and solids were relaxed in rev-vdW-DF2 too, in cells and meshes of their own, and each method has one cutoff for them and the slab. Atoms count as bonded within 1.22 times the sum of their covalent radii plus 0.1 Å, and hollows of different stacking aren't told apart. Wavenumbers are with the slab held still, so by the reduced mass the stretch of a bond to one of its atoms is too low, by up to about half where that atom is much the lighter.", "search": "The learned potential PET-MAD relaxed 112 starts, which were made by docking it at random sites. It then tried 96 changes to the lowest. Another learned potential relaxed 144 more starts. DFT relaxed 5 of the proposed structures.", "known_errors": ["Against 9 binding energies of H, O and small molecules on Ru, Rh and Ir, derived from measurements, the mean absolute error was 0.33 eV (29% of the mean size) in rev-vdW-DF2, 0.49 (43%) in r²SCAN+rVV10, 0.33 (29%) in optB88-vdW and 0.29 (25%) in RPBE. In rev-vdW-DF2, all of them were too strong. RPBE's error is mostly that of NH₃ and two alkanes, which it binds too weakly or not at all. In rev-vdW-DF2, 7 differences between them of over 0.2 eV (0.61 on average) were 25% off, and 100% had the right sign. So rev-vdW-DF2 missed our pass mark (0.2 eV and 25%, with differences under 50% off and 85% right in sign). Trends between faces are barely tested. No measured case had a halogen, a precursor or a large ligand, or was on Mo or a compound.", "A random 75 early fragments were searched again, about three times as hard and from another seed. In rev-vdW-DF2 that found a state over 0.1 eV lower (3% of a mean formation energy) in 6 of them, by at most 0.8 eV. The larger ones among them had had about 50 to 65 starts on PET-MAD, where later ones have 112."], "first_starts_that_became_something_else_on_PET-MAD": {"CH3CH(CH3)NCCH* + H*": 1}, "formation_energy_eV": {"reaction": "5 CH4(g) + NH3(g) → CH3CH(CH3)NCHCH* + 7 H2(g)", "rev-vdW-DF2": 2.48, "r²SCAN+rVV10": 2.96, "optB88-vdW": 2.29, "RPBE": 4.27, "range": "1.98 eV, 66% of their mean size (0.67 eV without RPBE)", "signs": "agree"}, "in_rev-vdW-DF2": {"bonded": "C to 2 Al; N to 1 Al", "bonds_to_the_slab_Å": {"C1–Al(s)": [2.04, 2.12], "N5–Al(s)": [1.95]}, "own_bonds_Å": {"C1–C3": 1.42, "C3–N5": 1.33, "N5–C6": 1.49, "C6–C8": 1.53, "C6–C12": 1.53}, "bader_charge_e": -1.65, "bader_charges_e": {"C1": -1.11, "C3": 0.51, "N5": -1.39, "C6": 0.33, "C8": 0.02, "C12": 0.02}, "work_function_eV": {"clean": 4.22, "with_it": 3.5}, "largest_move_of_a_slab_atom_Å": 0.24, "poses_and_their_eV_above_it_on_the_structures_mesh": [["C to 2 Al; N to 1 Al", 0.0], ["C to 2 Al; N to 2 Al", 0.11], ["C to 2 Al; N to 1 Al", 0.18]], "structure_Å": "C1 0.00 0.00 1.65; H2 -0.62 0.62 2.31; C3 0.84 -0.87 2.39; H4 0.90 -0.70 3.48; N5 1.55 -1.90 1.93; C6 2.33 -2.70 2.91; H7 2.93 -3.40 2.30; C8 3.31 -1.85 3.72; H9 3.96 -1.26 3.05; H10 2.80 -1.17 4.41; H11 3.96 -2.51 4.32; C12 1.40 -3.54 3.79; H13 0.74 -4.16 3.17; H14 0.78 -2.90 4.43; H15 1.99 -4.21 4.43; Al(s) 0.71 1.26 0.10; Al(s) -0.90 -0.85 0.02; Al(s) 1.55 -2.44 0.06"}, "run_times": ["a search for a fragment's poses with the learned potential PET-MAD (99 atoms): 689 s on 16 vCPUs (AMD EPYC).", "relaxations with a learned potential, and not DFT (99 atoms): 18 s on one shared H100.", "rev-vdW-DF2 relaxation of a slab, 6 runs (84 to 99 atoms): 53 to 462 s each on 16 vCPUs (AMD EPYC, Intel Xeon).", "rev-vdW-DF2 single point on a slab, with a search for lower electronic states, 3 runs (84 to 99 atoms): 37 to 265 s each on 16 vCPUs (AMD EPYC, Intel Xeon).", "r²SCAN+rVV10 single point on a slab, with a search for lower electronic states, 2 runs (84 to 99 atoms): 130 to 151 s each on 16 vCPUs (AMD EPYC).", "optB88-vdW single point on a slab, with a search for lower electronic states, 2 runs (84 to 99 atoms): 68 to 73 s each on 16 vCPUs (AMD EPYC, Intel Xeon).", "RPBE single point on a slab, with a search for lower electronic states, 2 runs (84 to 99 atoms): 44 to 54 s each on 16 vCPUs (AMD EPYC, Intel Xeon).", "rev-vdW-DF2 force constants of an adsorbate by finite differences in the DFT code, 3 runs (99 atoms): 591 to 1,043 s each on 16 vCPUs (AMD EPYC, Intel Xeon)."]}